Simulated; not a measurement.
{"formula": "SrHfF6", "space_group": "P2_1/c", "property": "Seebeck coefficient against doping and temperature", "of": {"carriers": "holes"}, "method": {"name": "Boltzmann equation at a constant relaxation time, on r²SCAN's bands with spin–orbit coupling", "program": "The DFT code and BoltzTraP2 26.3.1", "known_error": "In our only tests with gaps over 1 eV in r²SCAN, on three oxides and TiCoSb, whose gaps reach 2.2 eV, it fell short of all 14 measured coefficients, typically by a third. Our checks add no k-points between the lines that a note describes, so a value can occasionally be off by several times what they show, above all where many bands cross near an edge, as in a supercell."}, "notes": ["Each mass is that of one parabolic band with as many holes and the same conductivity or Seebeck coefficient.", "The values without an axis are for grains of all orientations side by side. In so low a symmetry the axes are the conductivity's principal ones, which are found anew at each doping and temperature.", "While one sign of carrier conducts, the coefficient depends on how the relaxation time changes with energy, and not on its length. The second set of values has scattering in proportion to the density of states, which in doped crystals missed measurements by more, nearly always falling short, and sometimes had the wrong sign.", "Doping only moves the Fermi level in the static crystal's bands, which is crude at 10²¹ per cm³. Phonon drag and polarons are left out, and whether the crystal can be so doped or so heated isn't calculated.", "The remaining notes are on the crystal's structure and ground state.", "A real form can lie above another if it is made at high pressure or temperature. DFT can also misrank two forms, as r²SCAN puts rutile above anatase, and hcp Co above bcc.", "The gap of a halide in r²SCAN is typically 25 to 35% too narrow, by our tests."], "caution": "Some of these results are doubtful; see the notes after them.", "values": {"net_doping_per_cm3": [1e+18, 1e+19, 1e+20, 1e+21], "seebeck_coefficient_microvolt_per_K": {"300 K": [825, 627, 428, 229], "600 K": [906, 707, 509, 312], "900 K": [939, 740, 542, 344]}, "seebeck_coefficient_with_scattering_by_density_of_states_microvolt_per_K": {"300 K": [924, 725, 527, 328], "600 K": [932, 734, 535, 333], "900 K": [935, 736, 538, 336]}, "seebeck_coefficient_by_axis_microvolt_per_K": {"best conducting": {"300 K": [818, 619, 420, 220], "600 K": [886, 688, 490, 292], "900 K": [918, 720, 521, null]}, "second": {"300 K": [819, 621, 422, 222], "600 K": [885, 686, 488, 291], "900 K": [918, 720, 522, 323]}, "third": {"300 K": [863, 665, 467, 275], "600 K": [null, null, null, null], "900 K": [null, null, null, null]}}, "conductivity_over_relaxation_time_1e18_per_ohm_m_s": {"300 K": [0.00017, 0.0017, 0.017, 0.16], "600 K": [0.00016, 0.0016, 0.016, 0.16], "900 K": [0.00017, 0.0017, 0.017, 0.17]}, "conductivity_over_relaxation_time_by_axis_1e18_per_ohm_m_s": {"best conducting": {"300 K": [0.00022, 0.0022, 0.022, 0.2], "600 K": [0.00018, 0.0018, 0.018, 0.18], "900 K": [0.00018, 0.0018, 0.018, 0.18]}, "second": {"300 K": [0.00022, 0.0022, 0.021, 0.2], "600 K": [0.00018, 0.0018, 0.018, 0.18], "900 K": [0.00018, 0.0018, 0.018, 0.18]}, "third": {"300 K": [7.6e-05, 0.00076, 0.0076, 0.073], "600 K": [null, null, null, null], "900 K": [null, null, null, null]}}, "fermi_level_below_the_valence_band_top_eV": {"300 K": [-0.22, -0.16, -0.1, -0.04], "600 K": [-0.46, -0.34, -0.22, -0.09], "900 K": [-0.7, -0.53, -0.35, -0.16]}, "conductivity_mass_in_electron_masses": {"300 K": [170, 170, 170, 180], "600 K": [180, 180, 180, 180], "900 K": [160, 160, 160, 160]}, "seebeck_mass_in_electron_masses": {"300 K": [13, 13, 13, 12], "600 K": [12, 12, 12, 12], "900 K": [10, 10, 10, 10]}, "highest_power_factor_over_relaxation_time_1e10_W_per_m_K2_s": {"300 K": 0.83, "600 K": 1.5, "900 K": 2.0}, "doping_at_that_power_factor_per_cm3": {"300 K": 1e+21, "600 K": 1e+21, "900 K": 1e+21}, "seebeck_coefficient_at_that_power_factor_microvolt_per_K": {"300 K": 229, "600 K": 312, "900 K": 344}, "gap_of_these_bands_eV": 8.12}, "structure": {"cell": {"a": 5.983, "b": 6.031, "c": 14.378, "beta": 99.05}, "sites": [["Sr", "4e", 0.1498, 0.0975, 0.1384], ["Hf", "4e", 0.3248, 0.1363, 0.4021], ["F", "4e", 0.1031, 0.6041, 0.911], ["F", "4e", 0.1079, 0.2115, 0.7935], ["F", "4e", 0.1347, 0.1383, 0.9619], ["F", "4e", 0.405, 0.4988, 0.7836], ["F", "4e", 0.4127, 0.1067, 0.5534], ["F", "4e", 0.4281, 0.644, 0.5916]], "relaxed_in": "r²SCAN", "starting_structure": "a measured one from the Crystallography Open Database"}, "ground_state": {"method": "r²SCAN", "program": "dft", "energy_above_hull_meV_per_atom": 15, "magnetic_order": "none"}, "notes_on_the_results": {"notes": ["The holes are so heavy that they may hop rather than move in bands, which the calculation assumes.", "The bands have a gap of 8.12 eV, against a gap of 8.12 eV without spin–orbit coupling.", "The sums count the calculated bands' states within 1.2 eV of the band edges, with BoltzTraP2's limit on the Fermi function's argument (fd._FD_XMAX) set to 60. For the second set, our script finds the mean squared velocity at each energy in bins of 0.005 meV, on up to eight randomly shifted k-meshes.", "BoltzTraP2 interpolated the bands from 287 k-points that symmetry leaves distinct, and misses further points near the edges by about 1 meV. The crystal's lattice planes lie up to 14.2 Å apart, so each k-point near a band edge was put on a line of 16 across the zone, at right angles to those planes. As a check, the sums were repeated with lines of half as many, and with a Fourier series that is smoother from one line to the next, each time with other random shifts. That changes the given tables of Seebeck coefficients and conductivities by 5% or less, with a coefficient's size taken as at least 86 μV/K and at most 500. Any that it changes by over 5%, or doesn't give, is null, as is an axis's coefficient wherever its conductivity is. So is any mass or power factor that rests on one, or itself changes by over 10%, or whose best doping isn't settled.", "The highest power factor is sought among the dopings of 10¹⁷ to 10²¹ per cm³ that give the coefficient the carriers' own sign, and leave the Fermi level within 0.5 eV of the gap. At 300, 600 and 900 K it is still rising at one of those limits.", "The remaining notes are on the crystal's structure and ground state.", "The crystal lies 15 meV per atom above another structure of this formula, one from OQMD in space group Cmme."]}, "run_times": {"this_property": ["r²SCAN+SOC single point with band energies, 3 runs (32 atoms, 24 k-points): from 44 s (bands at 5 k-points) to 81 s (bands at 49 k-points) on 16 vCPUs (Intel Xeon), summing to 3.1 min.", "r²SCAN+SOC single point with band energies, 2 runs (32 atoms, 24 k-points): 2.4 min (bands at 125 k-points) and 5.4 min (bands at 126 k-points) on 16 vCPUs (Intel Xeon).", "BoltzTraP2, band interpolation and Boltzmann transport, 3 runs (32 atoms, 48 bands): from 48 s to 62 s (both of those: 287 irreducible k-points) on 4 vCPUs (Intel Xeon), summing to 2.6 min.", "Together these used 3.1 vCPU-hours."]}}